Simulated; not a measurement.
{"formula": "CsIn2Cl3", "space_group": "Pmc2_1", "property": "band gap", "method": {"name": "HSE06, without phonons or spin–orbit coupling, but for the values that name the coupling", "program": "dft", "known_error": "In our tests on 31 oxides and halides of Zn, Cd, Ga, In, Ge, Sn or Sb, HSE06's gap was nearly always narrower than the measured one, by 0.55 eV on average."}, "notes": ["HSE06's band edges were sought on its k-mesh, at points where the ground state's bands lie at or near their edges, and where its own levels pointed to a narrower gap. So a place that symmetry doesn't fix is usually taken from those bands, and is only rough.", "Coordinates of k are in the reciprocal axes of the conventional cell."], "structure": {"cell": {"a": 4.225, "b": 11.009, "c": 8.406}, "sites": [["Cs", "2a", 0, 0.1006, 0], ["In", "2a", 0, 0.2836, 0.4653], ["In", "2b", 0.5, 0.4856, 0.9238], ["Cl", "2a", 0, 0.3962, 0.1221], ["Cl", "2b", 0.5, 0.115, 0.3297], ["Cl", "2b", 0.5, 0.2743, 0.7691]], "relaxed_in": "r²SCAN+rVV10", "starting_structure": "a calculated one from the Alexandria database"}, "values": {"band_gap_eV": 2.27, "gap_type": "indirect", "valence_top_at": "near k = (0.12, 0, 0)", "conduction_bottom_at": "zone-boundary point k = (0.5, 0.5, 0)", "least_direct_gap_eV": 2.8, "least_direct_gap_at": "Γ", "band_gap_with_spin_orbit_eV": 2.25}, "ground_state": {"method": "r²SCAN+rVV10", "program": "dft", "energy_above_hull_meV_per_atom": 92, "band_gap_eV": 1.88, "magnetic_order": "none"}, "notes_on_the_results": {"notes": ["The gap with spin–orbit coupling is HSE06's, less the 0.02 eV that the coupling takes from the gap in r²SCAN on this structure."]}, "run_times": {"this_property": ["HSE06 single point with band energies (12 atoms, 30 k-points, bands at 6 k-points): 17 s on 16 vCPUs (AMD EPYC).", "r²SCAN single point, 2 runs (12 atoms): 14 s (30 k-points) and 28 s (120 k-points) on 4 vCPUs (Intel Xeon).", "r²SCAN single point with band energies (12 atoms, 30 k-points, bands at 67 k-points): 11 s on 16 vCPUs (Intel Xeon).", "r²SCAN single point with band energies (12 atoms, 30 k-points, bands at 22 k-points): 23 s on 4 vCPUs (Intel Xeon).", "r²SCAN+SOC single point with band energies (12 atoms, 30 k-points, with a search for the band edges over many further k-points): 39 s on 16 vCPUs (AMD EPYC).", "Together these used 22 vCPU-minutes.", "Of these, the runs added for a study of the band edges with spin–orbit coupling (methods run: r²SCAN, r²SCAN+SOC) used 18 vCPU-minutes.", "A calculation may also rest on runs that weren't added for it."]}}